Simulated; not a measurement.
{"formula": "Ce2Fe17N3", "space_group": "R-3m", "property": "magnetic ground state among collinear orders", "method": {"name": "r²SCAN", "program": "dft", "known_error": "On compounds of Ce, Yb and the actinides in our tests, it told rightly whether a magnet has a net moment or is an antiferromagnet in 29 of 41, and gave moments to 30 of 43 that have no magnetic order. Its competing phases and elements may have used any of our builds. Put on one zero, their energies agreed within 0.13 meV per atom in nine of ten, but about one magnetic run in fifty ended in another state."}, "notes": ["The moments are spins alone, and a site's is that within a sphere whose radius is about 0.4 of its atom's shortest bond.", "A label such as Fe1 counts that element's sites, in the structure's order.", "Moments that are too large can reverse the polarisation's sign, as they do in iron.", "r²SCAN leaves the 4f electron of trivalent Ce at the Fermi level, which can make an insulator a metal. A partly filled 4f shell has several states in r²SCAN, and a calculation can end in one that is up to 0.1 eV per atom above the lowest.", "In our tests r²SCAN made most magnetic metals' net moments too large, a few by over half. A weak moment can be several times too large, and even a large one may not be real.", "The moment on Ce is the spin alone, without the orbital moment, which opposes the spin and is usually larger.", "r²SCAN puts the magnetic metals Cr, Fe and Co too low in energy beside many of their compounds, so this crystal's energy above the hull may be too high."], "caution": "Some of these results are doubtful; see the notes after them.", "values": {"magnetic_order": "ferrimagnetic", "kind_of_order_is_decided_in_this_method": true, "net_moment_μB_per_formula_unit": 43.27, "magnetisation_T": 1.8, "site_moments_μB": {"Ce": -0.7, "Fe1": 3.02, "Fe2": 2.86, "Fe3": 2.59, "Fe4": 2.66, "N": 0.05}, "spin_polarisation_at_fermi_level_percent": -20, "list_of_orders": [{"order": "the ground state's order (spins opposed in none of the Fe1–Fe1 pairs at 2.41 Å, none of the Fe3–Fe3 pairs at 2.46 Å, none of the Fe2–Fe3 pairs at 2.47 Å, none of the Fe2–Fe4 pairs at 2.50 Å, none of the Fe1–Fe4 pairs at 2.68 Å, none of the Fe3–Fe3 pairs at 3.83 Å, none of the Fe4–Fe4 pairs at 3.88 Å and all of the Ce–Fe1 pairs at 3.12 Å)", "energy_meV_per_magnetic_atom": 0}, {"order": "spins opposed in none of the Fe1–Fe1 pairs at 2.41 Å, none of the Fe3–Fe3 pairs at 2.46 Å, none of the Fe2–Fe3 pairs at 2.47 Å, 1/3 of the Fe2–Fe4 pairs at 2.50 Å, 1/3 of the Fe1–Fe4 pairs at 2.68 Å, none of the Fe3–Fe3 pairs at 3.83 Å, none of the Fe4–Fe4 pairs at 3.88 Å and all of the Ce–Fe1 pairs at 3.12 Å", "energy_meV_per_magnetic_atom": 128}, {"order": "spins opposed in none of the Fe1–Fe1 pairs at 2.41 Å, 1/3 of the Fe3–Fe3 pairs at 2.46 Å, half of the Fe2–Fe3 pairs at 2.47 Å, none of the Fe2–Fe4 pairs at 2.50 Å, none of the Fe1–Fe4 pairs at 2.68 Å, all of the Fe3–Fe3 pairs at 3.83 Å, none of the Fe4–Fe4 pairs at 3.88 Å and all of the Ce–Fe1 pairs at 3.12 Å", "energy_meV_per_magnetic_atom": 145}, {"order": "spins opposed in all of the Fe1–Fe1 pairs at 2.41 Å, all of the Fe3–Fe3 pairs at 2.46 Å, half of the Fe2–Fe3 pairs at 2.47 Å, none of the Fe2–Fe4 pairs at 2.50 Å, none of the Fe1–Fe4 pairs at 2.68 Å, all of the Fe3–Fe3 pairs at 3.83 Å, all of the Fe4–Fe4 pairs at 3.88 Å and none of the Ce–Fe1 pairs at 3.12 Å (0.5 μB on Ce)", "energy_meV_per_magnetic_atom": 203}]}, "structure": {"cell": {"a": 8.753, "c": 12.635}, "sites": [["Ce", "6c", 0, 0, 0.3427], ["Fe", "6c", 0, 0, 0.0954], ["Fe", "9d", 0.5, 0, 0.5], ["Fe", "18f", 0.2814, 0, 0], ["Fe", "18h", 0.1619, 0.8381, 0.18], ["N", "9e", 0.5, 0, 0]], "relaxed_in": "r²SCAN", "starting_structure": "a calculated one from the Materials Project"}, "measured": ["The measured magnetic order of its Fe atoms is ferromagnetic, at 10 K, by Mössbauer spectroscopy, on a powder (Nasu et al., Transactions of the Materials Research Society of Japan, 1994).", "A real order can be non-collinear, or repeat over a longer distance than any of the few arrangements that are calculated."], "ground_state": {"method": "r²SCAN", "program": "dft", "energy_above_hull_meV_per_atom": 105}, "notes_on_the_results": {"notes": ["By their coarse meshes of k-points, the list's energies can be several meV off.", "The polarisation is averaged over about 0.1 eV, and is negative since it favours the minority spin.", "Spins are parallel out to 2.74 Å, and opposed in all of the Ce–Fe1 pairs at 3.12 Å and in all of the Ce–Fe3 pairs at 3.17 Å. The pairs of Fe spins that N bridges at over 140° are Fe–N–Fe at 3.83 Å (180°) and 3.88 Å (180°).", "This is the lowest state found from 82 collinear starts. The list's distances and energies, per Ce or Fe atom, are from rougher runs with fewer k-points, on the structure relaxed from parallel spins. Some spins of a parallel start turned over by themselves, so there is no relaxed parallel state to compare with. The list leaves out further states, from +148 up."]}}